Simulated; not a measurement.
{"formula": "ThCo", "space_group": "Cmcm", "property": "relaxed structure and formation energy", "method": {"name": "r²SCAN", "program": "our DFT code", "known_error": "On alloys and other crystals with few anions or none in our tests, it missed measured formation enthalpies by 0.05 eV per atom and volumes by 1.5% on average. Its competing phases and elements may have used one too. Put on one zero, their energies agreed within 0.13 meV per atom in nine of ten, but about one magnetic run in fifty ended in another state."}, "notes": ["A learned potential took the relaxation's first steps, and DFT finished it. No distortion of lower symmetry was looked for, except any that an order of spins or orbitals brings, so the crystal may be unstable against one.", "The values with spin–orbit coupling rest on a further run, with no atom moved. All the others leave it out. In our tests on ThN and ThTe, the coupling raised the formation energy by 0.01 eV per atom in our DFT code, but by 0.06 and 0.03 in VASP.", "The hull is built from a list of measured and predicted phases of these elements, in the same method. Most of those were relaxed by a learned potential and then loosely by DFT, which in a few left the potential's cell as it was.", "In our tests the cohesive energies of 22 transition metals missed by 0.4 eV per atom on average, and a compound carries its elements' errors in proportion.", "In our tests the cohesive energies of Th to Cm missed by up to 1 eV per atom.", "The states at the Fermi level are averaged over about 0.1 eV.", "The formation energy is relative to fcc Th and ferromagnetic fcc Co (lower in r²SCAN than its usual form).", "r²SCAN puts the magnetic metals Cr, Fe and Co too low in energy beside many of their compounds, so one that has been made can seem unstable, most of all where that element is among its competing phases. In our tests, the formation energies of CoSb, Co₂P, Zr₂Co, HfCo₂, FeGe, FeSi and Cr₃Si lay about 0.1 to 0.2 eV per atom above measured ones, but those of Pt's alloys with Cr or Fe (CrPt₃, FePt, FePt₃ and Fe₃Pt) lay about as far below.", "Thorium has no stable isotope, so this crystal is radioactive."], "values": {"formation_energy_eV_per_atom": -0.169, "energy_above_hull_meV_per_atom": 0, "cohesive_energy_eV_per_atom": 5.5, "band_gap_eV": 0.0, "states_at_fermi_level_per_eV_per_atom": 0.65, "unenhanced_sommerfeld_coefficient_mJ_per_K2_per_mol_of_atoms": 1.53, "density_g_per_cm3": 11.83, "volume_Å3_per_atom": 20.41, "magnetic_order": "none", "formation_energy_with_spin_orbit_eV_per_atom": -0.195, "band_gap_with_spin_orbit_eV": 0.0, "states_at_fermi_level_with_spin_orbit_per_eV_per_atom": 0.65, "dimensions_of_bonding": 3, "is_polar": false, "nearest_neighbours_Å": {"Th–Co": 2.74}, "neighbours": {"Th": "7 Co (4 at 2.74, 1 at 3.11 and 2 at 3.12 Å) and 8 Th (2 at 3.57, 2 at 3.69 and 4 at 3.78 Å)", "Co": "7 Th (4 at 2.74, 1 at 3.11 and 2 at 3.12 Å) and 2 Co at 2.84 Å"}, "lowest_mixture_of_other_formulas": [{"formula": "Th2Co", "space_group": "C2/m", "share_of_atoms": 0.703, "formation_energy_eV_per_atom": -0.138, "structure_is_from": "Alexandria"}, {"formula": "Th2Co17", "space_group": "R-3m", "share_of_atoms": 0.297, "formation_energy_eV_per_atom": -0.056, "structure_is_from": "the Materials Project"}], "energy_above_that_mixture_meV_per_atom": -55}, "measured": ["Measured at an unlisted temperature: a = 3.740 Å, b = 10.880 Å and c = 4.160 Å (Florio et al., Acta Crystallographica 9, 367, 1956; COD 2310287). The relaxed volume is 3.5% smaller. In the measured cell, the relaxed fractional coordinates put every atom within 0.08 Å of its measured place.", "Measured: volume 21.16 Å³/atom (diffraction)."], "structure": {"cell": {"a": 3.691, "b": 11.252, "c": 3.933}, "sites": [["Th", "4c", 0, 0.1322, 0.25], ["Co", "4c", 0, 0.4088, 0.25]], "relaxed_in": "r²SCAN", "before_relaxation": {"source": "a measured one from the Crystallography Open Database", "space_group": "Cmcm", "cell": {"a": 3.74, "b": 10.88, "c": 4.16}, "sites": [["Th", "4c", 0, 0.136, 0.25], ["Co", "4c", 0, 0.416, 0.25]]}}, "notes_on_the_results": {"notes": ["Only estimates put some other structures of this formula higher, so one may still be lower. They rest partly on a stored DFT result in our DFT code's r²SCAN, and partly on structures that a learned potential relaxed, and DFT didn't. The nearest are in space groups Pnma and Pm-3m, and are estimated to lie about 15 and 145 meV per atom higher.", "The relaxed crystal is itself among the listed phases, one from the Materials Project, and the Materials Project or the COD lists a sample in its space group.", "No lower state came from starting with parallel or opposed spins."]}, "run_times": {"relaxation_and_ground_state": ["Our DFT code, r²SCAN single point, 8 runs: from 7 s (4 atoms, 120 k-points, spin-polarised) to 24 s (8 atoms, 200 k-points, spin-polarised, light settings) on 4 vCPUs (AMD EPYC), summing to 94 s.", "Our DFT code, r²SCAN single point, 3 runs (8 atoms, spin-polarised, light settings): from 11 s to 14 s (both of those: 270 k-points) on 16 vCPUs (AMD EPYC), summing to 36 s.", "Our DFT code, r²SCAN relaxation (4 atoms, 480 k-points, 6 steps): 13 s on 4 vCPUs (AMD EPYC).", "Our DFT code, r²SCAN relaxation (4 atoms, 2,700 k-points, 5 steps): 24 s on 16 vCPUs (AMD EPYC).", "Our DFT code, r²SCAN single point with band energies (4 atoms, 540 k-points, bands at 418 k-points): 16 s on 4 vCPUs (AMD EPYC).", "Our DFT code, r²SCAN single point with density of states (4 atoms, 1,944 k-points): 17 s on 4 vCPUs (AMD EPYC).", "Our DFT code, r²SCAN+SOC single point with density of states (4 atoms, 1,944 k-points): 24 s on 16 vCPUs (AMD EPYC).", "Together these used 32 vCPU-minutes."]}}